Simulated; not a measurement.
{"subject": "Diffusion of one Ag adatom on monolayer MoSe₂", "series": ["Adatoms on monolayer MoSe₂, in which the adatom changes", "Ag adatoms on free-standing monolayers, in which the monolayer changes"], "substrate": "The cell has Mo₁₆Se₃₂ and one adatom, in 13.22 × 13.22 Å at 60°, and is 18.8 Å high. The sheet is free-standing, with no atom held, and its unstrained r²SCAN+rVV10 lattice constant is 3.304 Å. The clean slab was relaxed in each semilocal method, also from one random shake, which found nothing lower by over 0.02 eV.", "method": {"r²SCAN+rVV10": "Plane-wave PAW in the DFT code, with a cutoff of 450 eV (the middle of a smooth one), 2 × 2 k-points centred on Γ, Gaussian smearing of 0.01 eV extrapolated to zero, and a dipole correction. Spin is collinear, with a free moment. Each site and saddle is converged to 0.03 eV/Å on DFT's own forces, and each saddle's DFT curvature along its path is negative or nearly zero, unless a doubt says otherwise. Forces had an SCF tolerance of 1e-6 eV an atom, which is looser than the default. Each energy had the default, and the program's search for lower electronic states.", "rev-vdW-DF2": "Converged in the same way at its own lattice constant (-0.0%), with a cutoff of 420 eV. Its points began at r²SCAN+rVV10's, and it had no search of its own for other sites or paths.", "PBEsol": "Converged in the same way at its own lattice constant (-1.1%), with a cutoff of 420 eV. Its points began at r²SCAN+rVV10's, and it had no search of its own for other sites or paths.", "HSE06+D3(BJ)": "Single points on r²SCAN+rVV10's structures, at 420 eV, with the search for lower electronic states. D3 has its published weights, under which its coefficients can jump along a path, so the barriers are HSE06's without it. Only each route's highest saddle was repeated.", "search": "The learned potential PET-MAD-S v1.6.0 and then PET-OMat-S v1.0.0, corrected to this case's 19 r²SCAN+rVV10 points, proposed the structures. From 7 unlike places it found 2 sites and traced 2 paths between sites. Exchange with the surface's atoms isn't covered. Every energy here is DFT's, but which sites a saddle joins, and the stability of each point in other directions, rest on that corrected potential.", "left_out": "The energies have no zero-point or thermal part, and no spin–orbit coupling. The cell is neutral, and the surface has no defects but those named."}, "known_errors": ["Against 87 measured barriers on flat faces, mostly of metals, r²SCAN+rVV10's median error is 26% (0.08 eV), more often too high than too low, which misses our mark of 20%. Between cases that share an adatom or a substrate and differ by over 0.1 eV, it has the right order in 169 of 186 pairs, with a mean error of 47% of the mean difference. The measurements have errors too, and those of different laboratories sometimes differ severalfold. Only 9 of them aren't on metals (Ge(001), Si(001), TiO2(110), graphene), and there the median error is 31% (0.09 eV), or 26% in PBEsol.", "Against 26 measured adsorption energies of metal atoms, nearly all on metals, r²SCAN+rVV10's median error is 26% (0.53 eV; always guessing the measured median gives 15%), and it binds too strongly in 21. That misses our mark of 10%.", "A harder search from other starts, begun on another potential, was made for 10 random cases of this sort. It changed 1 of 8 barriers by over 0.03 eV (+0.03 eV), and 1 more had a value in only one of the searches. Rearranged structures are only met by chance, and it met one over 0.1 eV below the usual search's lowest in none of those cases. In one its lowest site was 0.4 eV (15%) higher.", "In 5 random cases on sheets, a wider cell changed barriers by a mean of 0.01 eV (2% of their mean size) and at most 0.02 eV, and adsorption energies by a mean of 0.03 eV (1% of their mean size) and at most 0.08 eV. In 1 case the larger cell gave no barrier."], "meanings": "An adsorption energy is from the clean slab and the free atom, and is negative where the atom binds. A barrier for hopping is the highest saddle on the lowest route that was found from the adatom's lowest site to a copy of it, less that site's energy. A structure counts as rearranged, and not as a site, if an atom of the slab has left its place, or if the adatom lies over 2 Å below where it would touch the slab from above (by covalent radii).", "energies_eV": {"barrier for hopping, in the easiest direction": {"r²SCAN+rVV10": 0.077, "rev-vdW-DF2": 0.066, "PBEsol": 0.085, "HSE06": 0.055}, "adsorption energy": {"r²SCAN+rVV10": -0.843, "rev-vdW-DF2": -0.697, "PBEsol": -0.819, "HSE06+D3(BJ)": -0.871}}, "agreement_between_methods": ["The barrier for hopping spans 0.030 eV among these 4 methods, or 42% of their mean size.", "The adsorption energy spans 0.174 eV among these 4 methods, or 22% of their mean size.", "They agree on the sign of each energy that more than one of them gives."], "rates_per_second": {"about": "At 25, 100, 250 and 400 °C, for crossing one copy of that saddle from the site that its barrier counts from, by transition-state theory with no tunnelling or recrossing. Every method takes r²SCAN+rVV10's prefactors, which treat the adatom alone, on a held slab, as a quantum harmonic oscillator. The prefactors haven't been checked against measurements, and an error of 0.1 eV in a barrier changes a rate 49-fold at 25 °C and 5.6-fold at 400 °C.", "hopping, in the easiest direction": {"prefactor": "9.5e11, 9.5e11, 9.5e11, 9.5e11 (from vibrations of 1.1, 1.1 and 2.3 THz at the site, and 1.4 and 2.3 THz across the saddle)", "note": "The barrier is under 3 kT from 25 °C in r²SCAN+rVV10, rev-vdW-DF2 and HSE06, and from 100 °C in PBEsol. The motion is then no longer by separate hops, and the rate is only a scale.", "r²SCAN+rVV10": "4.8e10, 8.7e10, 1.7e11, 2.5e11", "rev-vdW-DF2": "7.3e10, 1.2e11, 2.2e11, 3.1e11", "PBEsol": "3.5e10, 6.8e10, 1.4e11, 2.2e11", "HSE06": "1.1e11, 1.7e11, 2.8e11, 3.7e11", "fastest_over_slowest": "3.2, 2.5, 1.9, 1.7"}}, "routes_in_r²SCAN+rVV10": {"barrier for hopping, in the easiest direction": "Routes of this height span the whole plane. On the corrected potential one of them has 2 moves, of 1.9 and 1.9 Å, and advances by (1.6, -2.9) Å."}, "sites_and_saddles_in_r²SCAN+rVV10": {"lowest site": {"place": "a hexagon's centre", "nearest_neighbours_A": "3 Se at 2.82", "height_over_the_clean_slab's_outermost_atom_A": 2.09, "most_displaced_atom_of_the_slab": "Se, by 0.02 Å", "adatom's_Bader_charge_e": 0.2, "adatom's_Hirshfeld_moment_muB": 0.43, "cell's_moment_muB": 1.0, "highest_filled_and_lowest_empty_level_at_the_sampled_k_points_from_the_vacuum_eV": {"r²SCAN+rVV10": [-4.29, -3.91], "HSE06+D3(BJ)": [-4.24, -3.63]}, "atoms_around_the_adatom_A": "Ag 0.00 0.00 0.00; Se 0.00 1.91 -2.07; Se -1.66 -0.96 -2.07; Se 1.66 -0.96 -2.07; Mo -1.65 0.95 -3.73; Mo 1.65 0.95 -3.73; Mo 0.00 -1.91 -3.73"}, "saddle of the hop": {"energy_over_the_lowest_site_eV": 0.077, "place": "0.8 Å from the site above Mo", "nearest_neighbours_A": "2 Se at 2.74", "height_over_the_clean_slab's_outermost_atom_A": 2.17, "most_displaced_atom_of_the_slab": "Mo, by 0.02 Å", "adatom's_Bader_charge_e": 0.17, "adatom's_Hirshfeld_moment_muB": 0.49, "cell's_moment_muB": 1.0, "highest_filled_and_lowest_empty_level_at_the_sampled_k_points_from_the_vacuum_eV": {"r²SCAN+rVV10": [-4.34, -3.91], "HSE06+D3(BJ)": [-4.26, -3.62]}, "adatom's_rough_share_of_the_motion_along_the_path": 0.98, "atoms_around_the_adatom_A": "Ag 0.00 0.00 0.00; Se 1.66 0.18 -2.17; Se -1.66 0.18 -2.17; Se 0.00 -2.68 -2.16; Se 0.00 3.04 -2.16; Mo 0.00 -0.77 -3.82"}, "other site 1": {"energy_over_the_lowest_site_eV": 0.046, "place": "the site above Mo", "nearest_neighbours_A": "3 Se at 2.81, 1 Mo at 3.71", "height_over_the_clean_slab's_outermost_atom_A": 2.06, "most_displaced_atom_of_the_slab": "Se, by 0.02 Å", "adatom's_Bader_charge_e": 0.19, "adatom's_Hirshfeld_moment_muB": 0.46, "cell's_moment_muB": 1.0, "highest_filled_and_lowest_empty_level_at_the_sampled_k_points_from_the_vacuum_eV": {"r²SCAN+rVV10": [-4.31, -3.91]}, "atoms_around_the_adatom_A": "Ag 0.00 0.00 0.00; Se -1.66 0.96 -2.05; Se 1.66 0.96 -2.05; Se 0.00 -1.92 -2.05; Mo 0.00 0.00 -3.71; Se 0.00 3.82 -2.06; Se -3.31 -1.91 -2.06; Se 3.31 -1.91 -2.06"}}, "clean_surface": {"band_edges_on_a_Γ_centred_3x3_mesh_from_the_vacuum_eV": {"r²SCAN+rVV10": [-5.58, -4.01], "HSE06+D3(BJ)": [-5.72, -3.81]}, "the_same_at_the_k_points_of_the_adatom's_runs,_which_can_miss_the_edges": {"r²SCAN+rVV10": [-5.69, -3.86], "HSE06+D3(BJ)": [-5.86, -3.64]}}, "free_atom": {"moment_muB": {"r²SCAN+rVV10": 1.0, "rev-vdW-DF2": 1.0, "PBEsol": 1.0, "HSE06+D3(BJ)": 1.0}}, "run_times": ["r²SCAN+rVV10 scan of a sheet's lattice constant in the DFT code (3 atoms): 17 s on 8 vCPUs (AMD EPYC).", "r²SCAN+rVV10 relaxation of a clean slab (48 atoms): 177 s on 16 vCPUs (AMD EPYC).", "search for sites and paths on the learned potential PET-MAD-S v1.6.0 (49 atoms): 52 s on 8 vCPUs (AMD EPYC).", "r²SCAN+rVV10 single points that steer the search in the DFT code, 4 runs (49 atoms): 53 to 138 s each on 16 vCPUs (AMD EPYC 9755, Intel Xeon 6975P-C, Intel Xeon Platinum 8488C).", "search for sites and paths on the learned potential PET-OMat-S v1.0.0, corrected to the DFT points so far, 2 runs (49 atoms): 95 to 118 s each on 8 vCPUs (AMD EPYC, Intel Xeon).", "r²SCAN+rVV10 points that settle a minimum, and its search for lower states, in the DFT code, 2 runs (49 atoms): 316 to 620 s each on 16 vCPUs (AMD EPYC).", "r²SCAN+rVV10 points that settle a saddle, and its search for lower states, in the DFT code (49 atoms): 291 s on 16 vCPUs (AMD EPYC).", "r²SCAN+rVV10 single point of a clean slab, with the search for lower states, in the DFT code (48 atoms): 176 s on 16 vCPUs (AMD EPYC).", "r²SCAN+rVV10 states of a free atom in the DFT code (1 atoms): 28 s on 8 vCPUs (AMD EPYC).", "r²SCAN+rVV10 single point of a clean slab, for its band edges, in the DFT code (48 atoms): 9 s on one H200.", "r²SCAN+rVV10 single points for the adatom's vibrations in the DFT code, 2 runs (49 atoms): 194 to 318 s each on 16 vCPUs (AMD EPYC, Intel Xeon).", "rev-vdW-DF2 scan of a sheet's lattice constant in the DFT code (3 atoms): 22 s on 8 vCPUs (AMD EPYC).", "rev-vdW-DF2 relaxation of a clean slab, 2 runs (48 atoms): 13 to 74 s each on 16 vCPUs (AMD EPYC).", "rev-vdW-DF2 single point of a clean slab, with the search for lower states, in the DFT code (48 atoms): 49 s on 16 vCPUs (AMD EPYC).", "rev-vdW-DF2 states of a free atom in the DFT code (1 atoms): 23 s on 8 vCPUs (AMD EPYC).", "rev-vdW-DF2 points that settle a minimum, and its search for lower states, in the DFT code, 2 runs (49 atoms): 101 to 244 s each on 16 vCPUs (AMD EPYC).", "rev-vdW-DF2 points that settle a saddle, and its search for lower states, in the DFT code (49 atoms): 255 s on 16 vCPUs (Intel Xeon).", "PBEsol scan of a sheet's lattice constant in the DFT code (3 atoms): 14 s on 8 vCPUs (AMD EPYC).", "PBEsol relaxation of a clean slab, 2 runs (48 atoms): 9 to 67 s each on 16 vCPUs (AMD EPYC).", "PBEsol single point of a clean slab, with the search for lower states, in the DFT code (48 atoms): 39 s on 16 vCPUs (AMD EPYC).", "PBEsol states of a free atom in the DFT code (1 atoms): 9 s on 8 vCPUs (AMD EPYC).", "PBEsol points that settle a minimum, and its search for lower states, in the DFT code, 2 runs (49 atoms): 174 to 196 s each on 16 vCPUs (AMD EPYC, Intel Xeon).", "PBEsol points that settle a saddle, and its search for lower states, in the DFT code (49 atoms): 133 s on 16 vCPUs (Intel Xeon).", "HSE06+D3(BJ) single point of a clean slab, with the search for lower states, in the DFT code (48 atoms): 41 s on one H200.", "HSE06+D3(BJ) states of a free atom in the DFT code (1 atoms): 20 s on 8 vCPUs (AMD EPYC).", "HSE06+D3(BJ) single point of a clean slab, for its band edges, in the DFT code (48 atoms): 15 s on one H200.", "HSE06+D3(BJ) single points, with the search for lower states, in the DFT code (49 atoms): 78 s on one H100."]}